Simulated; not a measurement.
{"series": "Cr on C's site in 3C-SiC, at each charge, as a scatterer of heat", "what_changes": "the charge", "about": "These values are gathered from the members' own records, and the series may have further members that aren't given here. A pair of members is compared in the methods that have both. The methods disagree on it if two put it in opposite orders, each by more than any stated margin, and it's otherwise too close to tell if one is within that margin. Signs are counted likewise. A percentage is null where the mean size is within the margin. Agreement between methods doesn't show that they're right.", "quantities": [{"quantity": "the thermal resistivity that 1e20 defects per cm³ add at 300 K, in m K/kW", "methods_and_checks": ["Each value is from VASP's force constants in that method, our T-matrix for one defect, and phono3py's Boltzmann equation, with our own sum over the three lowest branches. HSE06 and PBEsol take part of their force constants from r²SCAN, so the three aren't independent. Scattering by free carriers is left out, and for dopants that give them the measured added resistivity is typically four times r²SCAN's. For other impurities r²SCAN's is typically off by a factor of 1.6, either way. Both missed our pass mark of 1.5. Defects nearly always lower the conductivity, so the tally of signs says little here."], "members": [{"member": "a charge of +2", "note": "It's rough in r²SCAN, for a reason that its own record gives. In r²SCAN the guest has moved 1.5 Å off the site of the C that it replaces, so it isn't a plain substitution, and is more like an interstitial beside a vacancy.", "r²SCAN": 6.38}, {"member": "a charge of +1", "note": "In r²SCAN the guest has moved 1.4 Å off the site of the C that it replaces, so it isn't a plain substitution, and is more like an interstitial beside a vacancy.", "r²SCAN": 4.16, "HSE06": 4.22, "PBEsol": 5.81}]}, {"quantity": "the fall in the conductivity, as a mean over directions, at 300 K with 1e20 defects per cm³, in per cent", "methods_and_checks": ["Each value is from VASP's force constants in that method, our T-matrix for one defect, and phono3py's Boltzmann equation, with our own sum over the three lowest branches. HSE06 and PBEsol take part of their force constants from r²SCAN, so the three aren't independent. Scattering by free carriers is left out, and for dopants that give them the measured added resistivity is typically four times r²SCAN's. For other impurities r²SCAN's is typically off by a factor of 1.6, either way. Both missed our pass mark of 1.5. Defects nearly always lower the conductivity, so the tally of signs says little here."], "members": [{"member": "a charge of +2", "note": "It's rough in r²SCAN, for a reason that its own record gives. In r²SCAN the guest has moved 1.5 Å off the site of the C that it replaces, so it isn't a plain substitution, and is more like an interstitial beside a vacancy.", "r²SCAN": 75.3}, {"member": "a charge of +1", "note": "In r²SCAN the guest has moved 1.4 Å off the site of the C that it replaces, so it isn't a plain substitution, and is more like an interstitial beside a vacancy.", "r²SCAN": 66.5, "HSE06": 68.6, "PBEsol": 72.9}]}, {"quantity": "the guest's mean stiffness against being moved alone, as a change in per cent from that of the atom that it replaces", "methods_and_checks": ["Each value is from VASP's force constants in that method, our T-matrix for one defect, and phono3py's Boltzmann equation, with our own sum over the three lowest branches. HSE06 and PBEsol take part of their force constants from r²SCAN, so the three aren't independent. Scattering by free carriers is left out, and for dopants that give them the measured added resistivity is typically four times r²SCAN's. For other impurities r²SCAN's is typically off by a factor of 1.6, either way. Both missed our pass mark of 1.5."], "members": [{"member": "a charge of +2", "note": "It's rough in r²SCAN, for a reason that its own record gives. In r²SCAN the guest has moved 1.5 Å off the site of the C that it replaces, so it isn't a plain substitution, and is more like an interstitial beside a vacancy.", "r²SCAN": -10.0}, {"member": "a charge of +1", "note": "In r²SCAN the guest has moved 1.4 Å off the site of the C that it replaces, so it isn't a plain substitution, and is more like an interstitial beside a vacancy.", "r²SCAN": -10.0, "HSE06": -11.0, "PBEsol": -8.0}]}]}